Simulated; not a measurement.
{"material": "amorphous SiO₂/largely crystalline HfO₂ with an oxide layer of 50% Be and 50% Mg, at 10.9×10¹⁴ cations/cm²", "family": "thinner and thicker dipole layers between amorphous silica and largely crystalline hafnia", "design": {"dopant": "Be", "codopant": "Mg", "share": 50, "cations": 12}, "added_cations_1e14_per_cm2": {"Be": 5.44, "Mg": 5.44}, "method": "Learned potentials made this structure. NEP89 quenched the two films, and PET-MAD relaxed them, and then, with every mass set to 25 u, melted the middle of the stack at 5000 K, held it at 3200 K for 4.5 ps, cooled it to 1400 K in 9 ps and then to 100 K, and relaxed it. r²SCAN at 500 eV (PAW, Γ point, dipole correction) then relaxed it for up to 12 steps, towards 0.12 eV/Å. Atoms tagged 0 stayed where the potentials put them, and those tagged 2 moved as one body. The undoped stacks' and crystalline oxides' values were calculated beforehand in the DFT code, with the same PAW files. A threshold shift is the vacuum step of a blank, which is the same stack with a layer of HfO₂, less this stack's. The blank's layer has as many cations as this one. What HSE06 adds to the blank is taken from a blank with eight. No cell was tested for whether bonds still join the silica to the hafnia.", "check_against_measurements": "At this dose the method failed its check. With La, Al and Y, mean shifts from the blank were 0.37 V off, where predicting no shift gives 0.29, though the three came out in the measured order. From the stack with no layer, which wasn't the check's zero, they were 0.20 V off. The measured values were interpolated or scaled from other doses, and the other elements and quantities are unchecked at this one. No measured shift was compared for Be. Measured with Mg alone, in other stacks: −0.2 V (Ritzenthaler et al., ICICDT 2015) and −0.5 V (Sato et al., VLSI Symposium 2008), both at unknown doses.", "limits": "There is no silicon channel, gate metal or fixed charge, and the layer was put at the interface by hand. The potentials have no explicit long-range electrostatics. PET-MAD's energies favour large dipoles more than r²SCAN's do, so it probably exaggerates differences between layers. The slab's free faces can set its gap. The melt's height is fixed by an assumed volume for each oxide, which the added thickness mostly repeats.", "note": "This is one small glass. Its step scatters from glass to glass by 0.6 to 1.2 V, depending on the layer, so only the mean of many is a prediction. A state's shares are as the DFT code divides it among the atoms, and another division would give other shares.", "zero_of_the_shifts": "The blank only adds HfO₂ to HfO₂, which should shift nothing, yet its vacuum step lies 0.41 ± 0.05 V from that of the stack with no layer, for an unknown cause. So the zero of these shifts is unsure by about that much, and those from the blank were mostly more negative than the measured ones. This layer's mean shift is negative from the blank and positive from the stack with no layer, so the calculation doesn't show which way it moves a threshold.", "threshold_shift_of_all_cells_V": {"mean": -0.399, "standard_error": 0.084, "cells": 128, "mean_from_the_stack_with_no_layer": 0.011}, "r2SCAN": {"vacuum_step_hafnia_less_silica_eV": -1.565, "slab_gap_eV": 3.964, "highest_filled_state_shares": {"O": 0.94, "Si": 0.01, "Hf": 0.03, "Be": 0.02, "Mg": 0.0}, "lowest_empty_state_shares": {"O": 0.39, "Si": 0.0, "Hf": 0.61, "Be": 0.0, "Mg": 0.0}, "threshold_shift_V": -0.506, "largest_force_left_eV_per_angstrom": 0.116, "dopants": {"Be": {"effective_coordination_number": 3.36, "oxygen_bond_angstrom": 1.603, "share_of_its_oxygens_on_Si": 0.33, "share_of_its_oxygens_on_Hf": 0.61}, "Mg": {"effective_coordination_number": 4.21, "oxygen_bond_angstrom": 2.007, "share_of_its_oxygens_on_Si": 0.58, "share_of_its_oxygens_on_Hf": 0.47}}, "Si_O_Si_bridges": 42, "oxygens_on_one_Si": 12, "O_O_bonds": 0}, "structure_from_the_learned_potentials": {"cell_angstrom": [10.5, 10.5, 29.0], "elements": "O O O Si O O Si Si O O O O O O Si O O Si Si O O O Si O O Si Si Si Si O O O Si Si O O O O O O O O O Si O Si O O O O O O Si Si Si O Si O Si O Si O O Si O Si Si O O O O O O O Hf Hf O O O Hf O O O Hf O Hf Hf O O O O Hf O Hf O O Hf O Hf O Hf O O Hf O Hf O O O O O O Hf O O O O Hf Hf Hf O O O O O Hf O Hf O O O Hf Hf Hf O O Hf O Hf O O O O O Be Mg Mg Be O Be Mg O O Mg Be O Mg O Be O O O O Mg Be O O O", "tags": "010101000100110001111001111100000010100001110011001100111000000011110011212111122111122221111111211112222122122221112211222111121211211221221121111111111111111111111111", "positions_angstrom": [[1.491, 1.993, 8.999], [2.607, 3.844, 10.678], [9.067, 2.102, 5.493], [3.899, 8.714, 12.138], [9.126, 8.83, 7.65], [4.758, 7.815, 13.219], [10.117, 4.784, 8.374], [3.852, 3.66, 6.662], [1.049, 8.034, 7.717], [4.177, 8.248, 10.631], [8.272, 7.332, 5.65], [5.706, 0.946, 8.22], [7.486, 2.179, 9.9], [0.263, 10.134, 9.225], [5.2, 6.271, 7.276], [8.322, 10.027, 5.455], [3.523, 3.583, 8.222], [0.72, 0.964, 10.001], [2.711, 3.714, 12.326], [0.238, 6.685, 11.979], [6.713, 9.49, 12.805], [2.605, 4.09, 5.749], [10.39, 8.672, 8.653], [1.725, 0.519, 11.204], [9.28, 4.801, 14.419], [8.515, 2.176, 11.163], [7.736, 9.849, 11.58], [8.316, 3.629, 13.776], [1.323, 4.971, 6.124], [8.034, 4.657, 5.846], [4.728, 7.453, 6.27], [4.507, 6.543, 8.724], [7.152, 0.854, 8.971], [3.943, 8.838, 6.566], [2.108, 6.916, 9.889], [4.949, 4.838, 6.572], [10.43, 5.053, 9.938], [9.481, 3.463, 7.67], [6.614, 1.457, 5.774], [8.233, 0.871, 7.752], [0.058, 4.29, 5.384], [7.227, 10.09, 10.024], [3.223, 2.166, 12.673], [3.481, 7.655, 9.303], [1.112, 4.947, 7.752], [1.286, 8.006, 6.105], [9.976, 1.787, 10.625], [3.811, 1.642, 10.153], [4.82, 10.1, 6.139], [6.773, 6.34, 7.537], [6.827, 4.118, 14.195], [10.107, 7.614, 9.78], [9.26, 3.594, 6.053], [5.319, 1.043, 6.629], [2.865, 2.804, 9.464], [2.351, 8.491, 12.538], [3.248, 1.008, 11.551], [9.29, 6.03, 7.735], [9.034, 8.709, 6.026], [0.013, 8.662, 5.376], [8.076, 6.075, 6.653], [2.578, 8.879, 5.716], [1.52, 6.485, 5.627], [8.101, 0.973, 6.129], [8.001, 0.919, 12.1], [1.587, 8.235, 13.946], [0.59, 6.502, 10.41], [0.198, 3.021, 16.13], [3.565, 8.89, 8.145], [4.25, 2.17, 6.233], [4.15, 10.315, 12.153], [8.982, 8.903, 11.679], [6.951, 5.48, 22.917], [5.693, 1.957, 17.851], [4.238, 5.718, 23.017], [2.947, 9.718, 18.849], [1.317, 4.008, 12.971], [1.465, 2.101, 18.201], [8.655, 2.154, 14.419], [4.355, 1.815, 23.057], [8.262, 0.366, 23.059], [8.334, 2.753, 17.082], [7.237, 3.918, 19.67], [6.248, 8.747, 19.063], [3.055, 3.185, 16.564], [7.02, 7.408, 22.231], [1.456, 3.674, 21.448], [5.317, 7.43, 23.45], [0.036, 3.598, 23.036], [9.706, 4.655, 18.613], [3.489, 1.018, 19.567], [9.483, 4.516, 16.544], [4.681, 5.214, 15.55], [10.17, 9.152, 18.472], [8.283, 1.575, 20.733], [2.881, 5.973, 17.542], [9.613, 9.188, 22.852], [4.318, 8.211, 18.764], [4.225, 6.137, 19.213], [1.512, 8.662, 17.779], [7.583, 2.05, 18.82], [8.079, 8.166, 23.624], [8.366, 6.29, 21.086], [9.229, 5.217, 22.611], [5.746, 2.064, 21.624], [3.405, 2.701, 18.506], [2.769, 2.224, 21.975], [4.949, 5.505, 21.202], [8.132, 8.268, 18.28], [2.384, 5.13, 22.454], [3.033, 0.107, 23.216], [8.538, 9.121, 21.142], [6.44, 3.986, 21.469], [7.891, 5.869, 16.954], [3.241, 9.424, 20.92], [2.373, 6.72, 19.976], [10.312, 6.877, 23.097], [4.228, 9.044, 22.686], [7.813, 8.698, 16.215], [9.584, 1.253, 16.162], [4.686, 3.765, 23.531], [5.546, 0.125, 23.177], [8.074, 3.405, 22.515], [2.275, 8.986, 15.197], [10.202, 7.193, 19.181], [8.326, 6.148, 19.006], [4.616, 4.426, 18.297], [9.44, 1.909, 22.394], [0.431, 5.916, 16.762], [0.261, 0.46, 23.004], [6.04, 9.21, 17.07], [5.416, 0.633, 16.463], [6.882, 0.225, 21.551], [1.04, 5.65, 18.721], [1.004, 10.341, 19.564], [2.932, 7.458, 22.912], [1.742, 0.328, 21.483], [6.308, 6.704, 19.321], [1.348, 6.935, 21.705], [5.853, 8.879, 21.284], [0.406, 1.964, 20.772], [0.207, 5.258, 21.005], [0.89, 8.904, 21.82], [6.675, 0.169, 19.447], [2.199, 10.286, 16.01], [6.604, 5.679, 15.44], [4.923, 3.453, 14.355], [3.798, 4.73, 16.789], [9.677, 9.437, 16.534], [0.419, 1.387, 19.116], [0.452, 5.52, 13.581], [9.504, 0.861, 18.327], [2.295, 4.11, 19.62], [1.895, 7.266, 16.385], [6.229, 8.234, 13.564], [1.111, 0.841, 15.951], [7.106, 0.881, 13.901], [1.942, 6.671, 14.405], [1.548, 2.338, 16.585], [0.009, 8.423, 13.807], [8.448, 3.466, 12.133], [6.985, 7.578, 14.746], [7.56, 0.128, 15.689], [3.823, 6.138, 14.011], [9.988, 8.063, 12.407], [3.952, 4.548, 12.958], [3.512, 0.064, 16.943], [5.431, 1.546, 14.743]]}, "structure_after_r2SCAN": {"cell_angstrom": [10.5, 10.5, 29.0], "elements": "O O O Si O O Si Si O O O O O O Si O O Si Si O O O Si O O Si Si Si Si O O O Si Si O O O O O O O O O Si O Si O O O O O O Si Si Si O Si O Si O Si O O Si O Si Si O O O O O O O Hf Hf O O O Hf O O O Hf O Hf Hf O O O O Hf O Hf O O Hf O Hf O Hf O O Hf O Hf O O O O O O Hf O O O O Hf Hf Hf O O O O O Hf O Hf O O O Hf Hf Hf O O Hf O Hf O O O O O Be Mg Mg Be O Be Mg O O Mg Be O Mg O Be O O O O Mg Be O O O", "tags": "010101000100110001111001111100000010100001110011001100111000000011110011212111122111122221111111211112222122122221112211222111121211211221221121111111111111111111111111", "positions_angstrom": [[1.491, 1.993, 8.999], [2.587, 3.87, 10.661], [9.067, 2.102, 5.493], [3.879, 8.769, 12.109], [9.126, 8.83, 7.65], [4.731, 7.882, 13.197], [10.117, 4.784, 8.374], [3.852, 3.66, 6.662], [1.049, 8.034, 7.717], [4.181, 8.277, 10.616], [8.272, 7.332, 5.65], [5.706, 0.946, 8.22], [7.474, 2.185, 9.892], [0.258, 10.133, 9.239], [5.2, 6.271, 7.276], [8.322, 10.027, 5.455], [3.523, 3.583, 8.222], [0.713, 0.975, 9.999], [2.693, 3.76, 12.309], [0.234, 6.7, 11.979], [6.666, 9.577, 12.798], [2.605, 4.09, 5.749], [10.39, 8.672, 8.653], [1.718, 0.558, 11.209], [9.258, 4.908, 14.358], [8.516, 2.199, 11.143], [7.711, 9.867, 11.578], [8.296, 3.731, 13.723], [1.323, 4.971, 6.124], [8.034, 4.657, 5.846], [4.728, 7.453, 6.27], [4.507, 6.543, 8.724], [7.152, 0.854, 8.971], [3.943, 8.838, 6.566], [2.114, 6.917, 9.897], [4.949, 4.838, 6.572], [10.427, 5.058, 9.937], [9.481, 3.463, 7.67], [6.614, 1.457, 5.774], [8.233, 0.871, 7.752], [0.058, 4.29, 5.384], [7.216, 10.099, 10.021], [3.208, 2.219, 12.66], [3.482, 7.658, 9.301], [1.112, 4.947, 7.752], [1.286, 8.006, 6.105], [9.974, 1.816, 10.6], [3.814, 1.672, 10.153], [4.82, 10.1, 6.139], [6.773, 6.34, 7.537], [6.813, 4.231, 14.138], [10.112, 7.619, 9.784], [9.26, 3.594, 6.053], [5.319, 1.043, 6.629], [2.855, 2.818, 9.46], [2.322, 8.564, 12.48], [3.238, 1.055, 11.55], [9.29, 6.03, 7.735], [9.034, 8.709, 6.026], [0.013, 8.662, 5.376], [8.076, 6.075, 6.653], [2.578, 8.879, 5.716], [1.52, 6.485, 5.627], [8.101, 0.973, 6.129], [8.041, 0.931, 12.082], [1.559, 8.342, 13.892], [0.589, 6.504, 10.412], [0.17, 3.176, 16.056], [3.565, 8.89, 8.145], [4.25, 2.17, 6.233], [4.144, 10.364, 12.143], [8.898, 8.852, 11.675], [6.949, 5.686, 22.857], [5.67, 2.097, 17.773], [4.237, 5.923, 22.957], [2.908, 9.887, 18.794], [1.302, 4.053, 12.959], [1.422, 2.297, 18.145], [8.632, 2.261, 14.366], [4.353, 2.02, 22.996], [8.261, 0.572, 22.999], [8.305, 2.929, 17.018], [7.223, 4.115, 19.604], [6.227, 8.928, 19.007], [3.024, 3.36, 16.499], [7.018, 7.614, 22.171], [1.455, 3.879, 21.388], [5.315, 7.636, 23.39], [0.035, 3.803, 22.976], [9.692, 4.824, 18.561], [3.421, 1.206, 19.518], [9.466, 4.674, 16.497], [4.672, 5.341, 15.505], [10.148, 9.326, 18.416], [8.267, 1.791, 20.674], [2.874, 6.146, 17.481], [9.611, 9.394, 22.792], [4.296, 8.396, 18.714], [4.204, 6.316, 19.15], [1.482, 8.824, 17.725], [7.559, 2.232, 18.756], [8.077, 8.372, 23.564], [8.364, 6.496, 21.026], [9.227, 5.423, 22.551], [5.744, 2.27, 21.564], [3.362, 2.878, 18.436], [2.767, 2.43, 21.915], [4.947, 5.71, 21.142], [8.107, 8.437, 18.232], [2.383, 5.336, 22.394], [3.032, 0.312, 23.156], [8.536, 9.327, 21.082], [6.439, 4.192, 21.409], [7.882, 6.034, 16.892], [3.23, 9.617, 20.865], [2.356, 6.919, 19.91], [10.31, 7.083, 23.037], [4.226, 9.25, 22.626], [7.793, 8.834, 16.176], [9.563, 1.41, 16.11], [4.684, 3.97, 23.471], [5.545, 0.331, 23.117], [8.072, 3.61, 22.455], [2.232, 9.137, 15.126], [10.179, 7.364, 19.109], [8.296, 6.308, 18.952], [4.598, 4.592, 18.243], [9.438, 2.115, 22.334], [0.416, 6.07, 16.695], [0.259, 0.666, 22.944], [6.01, 9.35, 17.014], [5.396, 0.764, 16.398], [6.881, 0.43, 21.491], [1.016, 5.832, 18.662], [0.968, 10.528, 19.504], [2.93, 7.664, 22.852], [1.74, 0.534, 21.423], [6.286, 6.884, 19.267], [1.347, 7.141, 21.645], [5.852, 9.084, 21.223], [0.396, 2.166, 20.712], [0.202, 5.46, 20.941], [0.889, 9.11, 21.76], [6.663, 0.35, 19.388], [2.172, 10.437, 15.956], [6.592, 5.803, 15.388], [4.912, 3.572, 14.335], [3.786, 4.892, 16.744], [9.643, 9.596, 16.481], [0.393, 1.561, 19.058], [0.475, 5.572, 13.593], [9.477, 1.043, 18.272], [2.293, 4.309, 19.566], [1.879, 7.425, 16.335], [6.189, 8.323, 13.549], [1.091, 0.997, 15.916], [7.081, 0.982, 13.86], [1.936, 6.788, 14.371], [1.516, 2.501, 16.531], [-0.022, 8.493, 13.757], [8.424, 3.508, 12.085], [6.956, 7.697, 14.723], [7.526, 0.271, 15.66], [3.802, 6.222, 13.962], [9.95, 8.06, 12.386], [3.921, 4.624, 12.923], [3.481, 0.22, 16.89], [5.402, 1.667, 14.679]]}, "run_times": ["melt and quench of 2 cells with the learned potential PET-MAD, 64 runs (168 atoms): 2,767 to 6,503 s each on 4 vCPUs (AMD EPYC, Intel Xeon).", "r²SCAN relaxation, 128 runs (168 atoms): 121 to 727 s each on 16 vCPUs (AMD EPYC, Intel Xeon).", "HSE06 single point, 4 runs (168 atoms): 395 to 955 s each on 16 vCPUs (AMD EPYC, Intel Xeon)."]}